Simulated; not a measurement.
{"material": "amorphous SiO₂/largely crystalline HfO₂ with an oxide layer of 50% Gd and 50% Ge", "family": "dipole layers between amorphous silica and largely crystalline hafnia", "design": {"dopant": "Ge", "codopant": "Gd", "share": 50}, "added_cations_1e14_per_cm2": {"Gd": 3.63, "Ge": 3.63}, "method": "Learned potentials made this structure. NEP89 quenched the two films, and PET-MAD relaxed them, and then, with every mass set to 25 u, melted the middle of the stack at 5000 K, held it at 3200 K for 4.5 ps, cooled it to 1400 K in 9 ps and then to 100 K, and relaxed it. r²SCAN in VASP at 420 eV (PAW, Γ point, dipole correction) then relaxed it for up to 12 steps, towards 0.12 eV/Å. Atoms tagged 0 stayed where the potentials put them, and those tagged 2 moved as one body. A threshold shift is the vacuum step of a blank, which is the same stack with a layer of HfO₂, less this stack's. The learned potential is poor for open 4f shells, so it melted Y in place of Gd, and only the DFT relaxation tells the two apart. There Gd is trivalent, with its 4f electrons held in the core, so their levels are left out of the gap. Our DFT code has no PAW file of Eu, Gd or Yb with 4f in the core, so VASP calculated these cells. The undoped ones are our DFT code's.", "check_against_measurements": "This method missed its check: for six elements, differences between mean shifts were 0.32 V off, where 0.25 was allowed and predicting no change gives 0.44. That supports a large change's direction, and not its size. The other quantities are unchecked. Measured with Gd alone, in other stacks: about −0.35 V from a cap of unknown dose, though +0.11 V without the gate's silicon overlayer (Caraveo-Frescas et al., Applied Physics Letters, 2012). No measured shift was compared for Ge.", "limits": "There is no silicon channel, gate metal or fixed charge, and the layer was put at the interface by hand. The potentials have no explicit long-range electrostatics. PET-MAD's energies favour large dipoles more than r²SCAN's do, so it probably exaggerates differences between layers. The slab's free faces can set its gap. The melt's height is fixed by an assumed volume for each oxide, which the added thickness mostly repeats.", "note": "This is one small glass. Its step scatters from glass to glass by 0.6 to 1.2 V, depending on the layer, so only the mean of many is a prediction. A state's shares are of its weight inside VASP's PAW spheres, and another division would give other shares.", "zero_of_the_shifts": "The blank only adds HfO₂ to HfO₂, which should shift nothing, yet its vacuum step lies 0.26 ± 0.05 V from that of the stack with no layer, for an unknown cause. So the zero of these shifts is unsure by about that much, and those from the blank were mostly more negative than the measured ones.", "threshold_shift_of_all_cells_V": {"mean": -0.28, "standard_error": 0.069, "cells": 125, "mean_from_the_stack_with_no_layer": -0.024}, "r2SCAN": {"vacuum_step_hafnia_less_silica_eV": -2.001, "slab_gap_eV": 3.572, "highest_filled_state_shares": {"O": 0.98, "Si": 0.01, "Hf": 0.0, "Gd": 0.01, "Ge": 0.0}, "lowest_empty_state_shares": {"O": 0.32, "Si": 0.0, "Hf": 0.4, "Gd": 0.11, "Ge": 0.16}, "threshold_shift_V": 0.361, "largest_force_left_eV_per_angstrom": 0.076, "dopants": {"Gd": {"effective_coordination_number": 4.65, "oxygen_bond_angstrom": 2.243, "share_of_its_oxygens_on_Si": 0.53, "share_of_its_oxygens_on_Hf": 0.13}, "Ge": {"effective_coordination_number": 4.15, "oxygen_bond_angstrom": 1.774, "share_of_its_oxygens_on_Si": 0.0, "share_of_its_oxygens_on_Hf": 0.69}}, "Si_O_Si_bridges": 44, "oxygens_on_one_Si": 8, "O_O_bonds": 0}, "HSE06_on_that_structure": {"slab_gap_eV": 4.805}, "structure_from_the_learned_potentials": {"cell_angstrom": [10.5, 10.5, 29.0], "elements": "O O Si O Si O Si O O O O Si O Si O O Si O O O O O O Si O O O O Si O O O Si Si Si O O Si O O Si O Si O O Si Si O O Si O Si Si O Si Si O O O O O O O O O O O Si O O Si Si O O Hf Hf O O O Hf Hf O O O O Hf Hf O Hf O Hf Hf O O O O O O O Hf Hf O O O O O O O O O Hf Hf O O O Hf Hf O O Hf O Hf O O O O Hf O Hf Hf O Hf Hf O O O O O Hf O Hf O O O O Gd O O O O Gd Ge O Gd O Gd O O O O Ge Ge O Ge O O", "tags": "0000110011101101010100000011000010000101101100111010111101000110010010101112212211121221222121112122111121111221121212222122211122211222121212211111111111111111111111", "positions_angstrom": [[2.664, 7.051, 7.35], [5.564, 3.476, 7.822], [6.219, 0.589, 6.852], [2.446, 10.055, 8.762], [4.713, 3.755, 11.807], [7.723, 9.83, 10.029], [6.163, 3.412, 6.321], [1.375, 8.033, 5.318], [7.931, 6.427, 12.15], [6.594, 6.394, 9.887], [5.534, 7.448, 12.117], [8.824, 4.387, 7.139], [3.669, 4.392, 12.793], [5.545, 0.789, 11.798], [7.292, 1.156, 7.964], [9.054, 7.14, 9.905], [5.41, 6.345, 5.828], [3.827, 7.045, 9.746], [6.736, 7.254, 5.519], [0.152, 10.196, 9.921], [0.376, 8.959, 7.569], [8.032, 5.595, 7.819], [9.531, 3.603, 8.38], [0.558, 3.048, 8.402], [3.46, 4.846, 8.4], [6.916, 9.828, 6.117], [5.113, 2.269, 12.444], [5.683, 0.933, 10.191], [0.179, 8.973, 5.971], [4.008, 6.889, 5.134], [3.392, 2.081, 8.422], [5.607, 4.732, 5.504], [0.93, 4.393, 11.187], [7.649, 8.38, 6.309], [3.836, 6.4, 8.278], [9.908, 4.815, 5.999], [5.872, 1.86, 5.855], [9.38, 6.506, 11.404], [5.21, 6.528, 7.426], [1.376, 7.908, 9.805], [8.2, 1.731, 11.92], [7.77, 8.082, 7.92], [6.466, 6.281, 11.509], [10.217, 7.619, 12.158], [9.162, 8.438, 5.672], [3.307, 0.58, 7.8], [7.829, 6.801, 8.882], [9.579, 0.987, 12.393], [8.174, 3.108, 12.738], [0.934, 4.253, 5.893], [1.962, 5.638, 10.993], [4.21, 3.451, 8.686], [7.22, 0.753, 9.545], [4.655, 10.022, 12.222], [1.053, 9.29, 8.998], [4.376, 8.457, 12.637], [0.987, 2.714, 5.272], [4.458, 3.524, 10.271], [1.383, 4.032, 7.423], [1.86, 5.415, 5.26], [4.829, 0.07, 7.548], [1.061, 3.282, 9.964], [8.077, 1.926, 10.33], [2.594, 0.757, 6.345], [7.766, 3.491, 6.34], [7.044, 0.669, 12.458], [0.278, 0.039, 5.464], [2.464, 6.873, 5.73], [6.01, 4.766, 11.999], [0.528, 1.597, 7.653], [2.479, 7.143, 10.678], [1.073, 1.298, 6.123], [4.544, 3.706, 15.394], [10.088, 6.337, 16.125], [3.487, 5.348, 19.788], [2.5, 8.705, 23.446], [1.03, 8.708, 22.052], [10.076, 0.112, 20.128], [9.001, 8.716, 21.845], [2.502, 1.703, 23.445], [4.019, 8.707, 19.612], [6.566, 8.768, 19.16], [4.804, 6.911, 20.239], [1.355, 10.456, 23.866], [7.831, 3.628, 19.892], [2.501, 5.201, 23.443], [10.418, 3.454, 22.33], [8.192, 4.998, 17.713], [7.755, 5.206, 23.43], [3.799, 6.953, 23.815], [5.164, 6.955, 22.34], [8.741, 1.758, 19.768], [3.798, 10.454, 23.82], [0.319, 4.838, 18.244], [7.385, 0.101, 16.464], [2.194, 9.346, 19.562], [9.001, 1.705, 21.848], [7.636, 5.27, 14.928], [1.033, 5.203, 22.047], [5.162, 10.455, 22.342], [8.368, 8.173, 19.902], [3.601, 2.21, 18.027], [1.42, 2.514, 15.171], [7.593, 6.336, 19.729], [3.747, 8.709, 21.859], [5.152, 3.663, 20.201], [4.485, 8.814, 17.362], [10.32, 3.242, 20.109], [10.077, 6.935, 20.193], [6.277, 8.706, 22.046], [5.165, 3.454, 22.339], [9.362, 5.091, 19.635], [6.993, 1.066, 19.275], [6.279, 1.703, 22.053], [8.284, 2.528, 15.283], [10.42, 6.955, 22.328], [0.603, 9.705, 18.557], [9.052, 6.958, 23.798], [6.608, 10.453, 23.864], [7.754, 8.706, 23.431], [9.005, 5.207, 21.844], [3.127, 8.506, 15.843], [1.354, 3.455, 23.866], [9.05, 10.458, 23.808], [3.751, 1.702, 21.859], [2.405, 3.702, 19.9], [6.573, 8.994, 17.26], [7.334, 7.405, 16.553], [7.756, 1.704, 23.435], [10.416, 10.458, 22.332], [3.799, 3.45, 23.815], [1.358, 3.086, 18.466], [5.167, 1.812, 19.363], [6.279, 5.206, 22.045], [6.61, 3.458, 23.86], [1.357, 6.952, 23.861], [2.417, 6.698, 18.893], [9.049, 3.457, 23.801], [6.516, 4.757, 18.907], [3.751, 5.201, 21.859], [1.309, 6.327, 17.188], [1.033, 1.706, 22.05], [6.61, 6.957, 23.859], [4.742, 10.478, 20.146], [4.652, 5.186, 18.066], [10.073, 2.54, 13.822], [9.254, 8.832, 18.298], [1.277, 0.966, 17.672], [1.404, 8.424, 17.079], [2.961, 7.955, 12.004], [6.636, 3.627, 14.268], [8.665, 1.256, 16.384], [2.408, 4.266, 17.04], [2.563, 4.418, 14.532], [1.029, 3.797, 12.714], [9.385, 9.462, 11.321], [9.376, 1.885, 17.846], [9.934, 5.021, 11.133], [4.29, 8.407, 14.25], [10.097, 0.587, 15.457], [1.307, 0.927, 15.888], [4.265, 3.636, 17.124], [5.945, 3.065, 17.737], [8.393, 6.022, 16.261], [2.432, 10.293, 15.28], [2.53, 6.536, 15.57]]}, "structure_after_r2SCAN": {"cell_angstrom": [10.5, 10.5, 29.0], "elements": "O O Si O Si O Si O O O O Si O Si O O Si O O O O O O Si O O O O Si O O O Si Si Si O O Si O O Si O Si O O Si Si O O Si O Si Si O Si Si O O O O O O O O O O O Si O O Si Si O O Hf Hf O O O Hf Hf O O O O Hf Hf O Hf O Hf Hf O O O O O O O Hf Hf O O O O O O O O O Hf Hf O O O Hf Hf O O Hf O Hf O O O O Hf O Hf Hf O Hf Hf O O O O O Hf O Hf O O O O Gd O O O O Gd Ge O Gd O Gd O O O O Ge Ge O Ge O O", "tags": "0000110011101101010100000011000010000101101100111010111101000110010010101112212211121221222121112122111121111221121212222122211122211222121212211111111111111111111111", "positions_angstrom": [[2.664, 7.051, 7.35], [5.564, 3.476, 7.822], [6.219, 0.589, 6.852], [2.446, 10.055, 8.762], [4.778, 3.737, 11.802], [7.713, 9.778, 10.023], [6.163, 3.412, 6.321], [1.375, 8.033, 5.318], [7.971, 6.428, 12.143], [6.613, 6.421, 9.885], [5.569, 7.409, 12.145], [8.824, 4.387, 7.139], [3.79, 4.41, 12.83], [5.6, 0.773, 11.799], [7.292, 1.156, 7.964], [9.093, 7.089, 9.9], [5.41, 6.345, 5.828], [3.841, 7.047, 9.746], [6.736, 7.254, 5.519], [0.143, 10.177, 9.933], [0.376, 8.959, 7.569], [8.032, 5.595, 7.819], [9.531, 3.603, 8.38], [0.558, 3.048, 8.402], [3.46, 4.846, 8.4], [6.916, 9.828, 6.117], [5.153, 2.247, 12.441], [5.729, 0.939, 10.195], [0.179, 8.973, 5.971], [4.008, 6.889, 5.134], [3.392, 2.081, 8.422], [5.607, 4.732, 5.504], [0.986, 4.368, 11.191], [7.649, 8.38, 6.309], [3.836, 6.4, 8.278], [9.908, 4.815, 5.999], [5.872, 1.86, 5.855], [9.428, 6.462, 11.404], [5.21, 6.528, 7.426], [1.393, 7.909, 9.813], [8.276, 1.71, 11.914], [7.77, 8.082, 7.92], [6.509, 6.27, 11.499], [10.292, 7.55, 12.162], [9.162, 8.438, 5.672], [3.307, 0.58, 7.8], [7.85, 6.802, 8.877], [9.648, 0.971, 12.411], [8.251, 3.09, 12.722], [0.934, 4.253, 5.893], [2.001, 5.629, 10.998], [4.21, 3.451, 8.686], [7.252, 0.717, 9.536], [4.723, 9.995, 12.225], [1.054, 9.286, 8.997], [4.419, 8.437, 12.644], [0.987, 2.714, 5.272], [4.458, 3.519, 10.278], [1.383, 4.032, 7.423], [1.86, 5.415, 5.26], [4.829, 0.07, 7.548], [1.09, 3.274, 9.955], [8.149, 1.864, 10.323], [2.594, 0.757, 6.345], [7.766, 3.491, 6.34], [7.104, 0.662, 12.459], [0.278, 0.039, 5.464], [2.464, 6.873, 5.73], [6.09, 4.736, 11.95], [0.528, 1.597, 7.653], [2.497, 7.142, 10.683], [1.073, 1.298, 6.123], [4.681, 3.672, 15.451], [10.334, 6.248, 16.208], [3.729, 5.272, 19.833], [2.703, 8.597, 23.474], [1.232, 8.6, 22.081], [10.226, -0.006, 20.17], [9.203, 8.608, 21.873], [2.705, 1.595, 23.474], [4.15, 8.586, 19.658], [6.834, 8.679, 19.157], [5.026, 6.822, 20.29], [1.557, 10.348, 23.895], [8.048, 3.536, 19.947], [2.704, 5.093, 23.472], [10.62, 3.346, 22.358], [8.42, 4.856, 17.741], [7.957, 5.098, 23.458], [4.002, 6.846, 23.844], [5.367, 6.847, 22.368], [8.919, 1.662, 19.802], [4.0, 10.346, 23.849], [0.558, 4.799, 18.348], [7.54, -0.08, 16.511], [2.367, 9.324, 19.622], [9.204, 1.597, 21.876], [7.974, 5.147, 14.921], [1.235, 5.096, 22.075], [5.364, 10.347, 22.371], [8.602, 8.076, 19.914], [3.749, 2.15, 18.097], [1.538, 2.515, 15.245], [7.82, 6.233, 19.729], [3.949, 8.601, 21.888], [5.359, 3.556, 20.247], [4.633, 8.714, 17.416], [10.523, 3.124, 20.129], [10.286, 6.816, 20.256], [6.479, 8.598, 22.075], [5.368, 3.346, 22.368], [9.569, 4.992, 19.685], [7.151, 1.017, 19.375], [6.481, 1.595, 22.082], [8.291, 2.388, 15.292], [10.622, 6.848, 22.357], [0.796, 9.673, 18.599], [9.254, 6.85, 23.826], [6.811, 10.345, 23.893], [7.956, 8.599, 23.46], [9.207, 5.099, 21.873], [3.266, 8.483, 15.898], [1.557, 3.347, 23.895], [9.252, 10.35, 23.836], [3.953, 1.594, 21.888], [2.613, 3.66, 19.984], [6.703, 8.832, 17.271], [7.52, 7.25, 16.606], [7.958, 1.596, 23.464], [10.619, 10.35, 22.361], [4.001, 3.343, 23.844], [1.588, 3.047, 18.545], [5.315, 1.702, 19.427], [6.481, 5.098, 22.074], [6.812, 3.351, 23.889], [1.559, 6.845, 23.889], [2.694, 6.691, 18.985], [9.252, 3.349, 23.829], [6.755, 4.63, 18.939], [3.953, 5.093, 21.888], [1.523, 6.298, 17.298], [1.235, 1.598, 22.079], [6.813, 6.849, 23.888], [4.922, 10.347, 20.165], [4.886, 5.104, 18.129], [10.151, 2.532, 13.855], [9.556, 8.653, 18.343], [1.408, 0.951, 17.727], [1.6, 8.376, 17.162], [3.002, 7.948, 12.01], [6.73, 3.618, 14.276], [8.751, 1.148, 16.399], [2.61, 4.245, 17.147], [2.677, 4.41, 14.586], [1.137, 3.756, 12.708], [9.383, 9.413, 11.362], [9.456, 1.746, 17.874], [9.978, 4.971, 11.175], [4.351, 8.391, 14.261], [10.225, 0.562, 15.473], [1.424, 0.916, 15.937], [4.447, 3.567, 17.186], [6.117, 2.947, 17.79], [8.634, 5.91, 16.304], [2.56, 10.272, 15.363], [2.721, 6.511, 15.687]]}, "run_times": ["melt and quench of 2 cells with the learned potential PET-MAD, 64 runs (166 atoms): 2,104 to 4,694 s each on 4 vCPUs (AMD EPYC, Intel Xeon).", "r²SCAN relaxation in VASP, 128 runs (166 atoms): 551 to 18,823 s each on 16 vCPUs (AMD EPYC, Intel Xeon).", "HSE06 single point in VASP, 4 runs (166 atoms): 1,430 to 2,333 s each on 16 vCPUs (AMD EPYC, Intel Xeon)."]}